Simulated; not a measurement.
{"fragment": "CoCl2", "formula": "CoCl2", "covered_by": "CH3*, 6 in the cell, or 6.6 a nm²", "face": "CoAl(110)", "about": "Part of a network of reactions for the thermal atomic layer deposition of CoAl on itself. The slab was cut from the crystal at rev-vdW-DF2's lattice (a = 2.839 Å), and is 6.2 Å thick, with its lowest 50% of atoms held and Al and Co outermost. It's the face that NiAl and RhAl have lowest in rev-vdW-DF2, and its surface energy is 5% above that of CoAl's own lowest, (210), at the middle of the film's range of chemical potentials. In rev-vdW-DF2's tests of this slab with Cl, CO and an adatom, a finer k-mesh than the energies' moved an energy of adsorption by up to 0.02 eV (0.8%), a wider cell (where the site was the same) by 0.006 eV (0.3%), and more held layers by 0.04 eV (1.9%), where the percentages are of those energies' mean size. The clean slab has no moment in rev-vdW-DF2, but r²SCAN+rVV10 has a magnetic state that is 41 meV an atom lower, which isn't used.", "method": "Plane-wave PAW DFT in our DFT code. rev-vdW-DF2 made the structures and vibrations, from starts that learned potentials proposed, and r²SCAN+rVV10, optB88-vdW and RPBE are single points on those structures. optB88-vdW is close kin to rev-vdW-DF2, so their agreement shows little. RPBE has no dispersion, so it binds large fragments too weakly, to the slab and to each other. A star marks what is adsorbed. Energies are electronic, with no zero-point energy unless they say so. PET-MAD ran with D3 dispersion. The slab is Al32Co32, with its lowest 32 atoms held, in a cell of 0.91 nm² by 22.5 Å, with a dipole correction. Its k-mesh is 2×2 shifted for structures and 3×3 shifted for energies, which are extrapolated from a Gaussian smearing of 0.2 eV. Each energy had a search for lower electronic states. rev-vdW-DF2's also tested for a magnet, and the other methods have spin only where it found one. In a bond or a structure the slab's atoms are marked (s) and the layer's (l), and z is from the slab's highest atom under the layer alone. Atoms count as bonded within 1.22 times the sum of their covalent radii plus 0.1 Å, and hollows of different stacking aren't told apart. Wavenumbers are with the slab held still, so by the reduced mass the stretch of a bond to one of its atoms is too low, by up to about half where that atom is much the lighter. The layer is held still too, so the stretch of a heavy atom's bond to one of its light atoms can be several times too low. The layer's copies are spectators, and whatever the equation names is added to them. Every structure has that same count, which stay whole on the slab but are arranged anew, and its energy is taken against the layer alone, as its own search arranged it, which needn't be the lowest way. What is added can squeeze the spectators into the rest of a small cell, which can cost more than on a wide face at this coverage. Only a metal atom that is added, bare or in a complex, may bond to spectators, and not if one of its ligands is their like. Any other bond to one counts as another species, and so as another step. Whether such a layer would form, or last at a process's temperature, isn't tested here.", "the_layer_alone_in_rev-vdW-DF2": {"copies_by_their_bonds": {"C to 1 Al and 1 Co": 2, "C to 1 Co": 2, "C to 1 Al and 2 Co": 2}}, "known_errors": ["Against 9 binding energies of H, O and small molecules on Ru, Rh and Ir, derived from measurements, the mean absolute error was 0.33 eV (29% of the mean size) in rev-vdW-DF2, 0.49 (43%) in r²SCAN+rVV10, 0.33 (29%) in optB88-vdW and 0.29 (25%) in RPBE. In rev-vdW-DF2, all of them were too strong. RPBE's error is mostly that of NH₃ and two alkanes, which it binds too weakly or not at all. In rev-vdW-DF2, 7 differences between them of over 0.2 eV (0.61 on average) were 25% off, and 100% had the right sign. So rev-vdW-DF2 missed our pass mark (0.2 eV and 25%, with differences under 50% off and 85% right in sign). Trends between faces are barely tested. No measured case had a halogen, a precursor or a large ligand, or was on Mo or a compound.", "In all 26 whole reactions that were checked against tabulated enthalpies (of metal halides, carbonyls and RuO₄), all four methods put the way from the gaseous precursor to the film too far uphill, by a mean 1.6 to 1.9 eV a molecule (47% to 57% of the mean size). Their spread doesn't show this error, and how it's shared among the steps is unknown.", "That check is of clean faces. Among spectators only two values were checked, water's binding among O on Ru and CO's barrier to burning among O on Rh (with 0.44 of a layer, against the measured 0.5), and the mean absolute error was 0.18 eV (20% of the mean size) in rev-vdW-DF2, 0.33 (37%) in r²SCAN+rVV10, 0.18 (21%) in optB88-vdW and 0.27 (30%) in RPBE. These are too few for a pass.", "A lower arrangement may exist. A fragment that is no step's reactant has seldom had such a start.", "Of 161 random states and tops on covered faces, a search twice as long from another seed found one lower by over 0.1 eV for 29 (18%), by 1.12 eV at most, and only a higher one for 25. It found one for 1 of the 2 that had none.", "In 14 random cases with no spin in the narrower cells, VASP's r²SCAN+rVV10 gave the saddles' heights over their two ends within 0.008 eV of this program's on average (1.0% of their mean size), and 0.04 eV at worst."], "search": "The learned potential PET-MAD relaxed 56 starts, and then 32 changes to the lowest. The starts brought the free molecule down onto the layer or into a hole in it, or took its poses from the clean face, so a lower form may lie behind a barrier. Some were set aside, as a spectator broke up (3 starts); a spectator rose out of contact with the slab (3 starts). Another learned potential relaxed the lowest again. DFT relaxed 6 of the proposed structures.", "reaction": "CoCl2(g) → CoCl2*", "its_energy_eV": {"covered": {"rev-vdW-DF2": -2.12, "optB88-vdW": -2.15, "RPBE": -0.65, "range": "1.50 eV, 91% of their mean size (0.03 eV without RPBE)", "signs": "agree"}, "clean": {"rev-vdW-DF2": -3.05, "optB88-vdW": -2.95, "RPBE": -1.76}}, "rise_from_the_clean_face_eV": {"rev-vdW-DF2": 0.93, "optB88-vdW": 0.8, "RPBE": 1.11, "range": "0.31 eV, 33% of their mean size (0.13 eV without RPBE)", "signs": "agree"}, "entrance": "PET-MAD pressed the molecule through the layer onto the slab and lifted it off in several ways, and DFT relaxed only the highest point of the lowest one or two, with the height of its centre held and springs that keep its bonds from stretching far, which can raise it. A point whose layer then moved by over 0.8 Å is passed over, so the easiest way in may be lower. It lay 4.5 Å from the slab, and at -0.71 eV against the free molecule in rev-vdW-DF2. So no clear barrier over the gas was seen, but the potential may hide one further in. The layer moved by up to 0.7 Å in that relaxation, so a point further in may lie higher.", "in_rev-vdW-DF2": {"bonded": "Co to 1 Al and 2 Co; Cl to 1 Co", "bonded_on_the_clean_face": "Co to 2 Al and 2 Co; Cl to 1 Co (×2)", "bonds_to_the_slab_Å": {"Co1–Co(s)": [2.23, 2.57], "Co1–Al(s)": [2.41], "Cl3–Co(s)": [2.33]}, "own_bonds_Å": {"Co1–Cl2": 2.13, "Co1–Cl3": 2.25}, "bader_charge_e": -0.91, "bader_charges_e": {"Co1": 0.18, "Cl2": -0.54, "Cl3": -0.55}, "work_function_eV": {"the_layer_alone": 4.19, "with_it": 5.05}, "moment_of_the_cell_μB": 3.67, "wavenumbers_cm-1": "64 70 90 107 141 172 182 272 377", "to_the_nearest_spectators_Å": ["Cl2–H(l) 2.65", "Cl3–H(l) 2.67", "Cl3–H(l) 2.77"], "structure_Å": "Co1 0.00 0.00 1.77; Cl2 0.19 -1.35 3.40; Cl3 0.22 2.17 2.28; Al(s) 1.52 -0.55 -0.02; Co(s) 0.57 1.80 0.01; Co(s) -1.01 -0.51 -0.15; H(l) 0.32 -3.77 2.32; H(l) -0.20 4.80 2.14; H(l) -2.52 1.78 2.16"}, "doubts": ["Some of these results are doubtful; see the notes after them."], "notes_on_the_results": {"doubts": ["CoCl2* has a moment, but r²SCAN+rVV10 would make the whole slab a magnet. So that method ran without spin, and its energy includes rev-vdW-DF2's change with spin, of -0.43 eV.", "CoCl2* on the clean face has a moment, but r²SCAN+rVV10 would make the whole slab a magnet. So that method ran without spin, and its energy includes rev-vdW-DF2's change with spin, of -0.02 eV.", "On PET-MAD 13 of 112 starts of CoCl2* on the clean face broke up, so it may split as it lands. Its state is only the lowest that stayed whole."]}, "run_times": ["a search for a fragment's layers with the learned potential PET-MAD (116 atoms): 4,839 s on 16 vCPUs (AMD EPYC).", "anneals by molecular dynamics, and relaxations with a learned potential, and not DFT (88 atoms): 26 s on one shared H100.", "relaxations with a learned potential, and not DFT, 2 runs (88 to 91 atoms): 2 to 4 s each on one shared H100.", "rev-vdW-DF2 relaxation of a slab in our DFT code, 11 runs (88 to 91 atoms): 83 to 713 s each on 16 vCPUs (AMD EPYC, Intel Xeon).", "rev-vdW-DF2 single point on a slab in our DFT code, with a search for lower electronic states, 9 runs (88 to 91 atoms): 22 to 1,759 s each on 16 vCPUs (AMD EPYC, Intel Xeon).", "a search for a fragment's poses with the learned potential PET-MAD (67 atoms): 398 s on 16 vCPUs (Intel Xeon).", "a search for a fragment's poses among spectators with the learned potential PET-MAD (91 atoms): 546 s on 16 vCPUs (AMD EPYC).", "r²SCAN+rVV10 single point on a slab in our DFT code, with a search for lower electronic states, 4 runs (88 to 91 atoms): 98 to 321 s each on 16 vCPUs (AMD EPYC, Intel Xeon).", "optB88-vdW single point on a slab in our DFT code, with a search for lower electronic states, 4 runs (88 to 91 atoms): 39 to 1,017 s each on 16 vCPUs (AMD EPYC, Intel Xeon).", "RPBE single point on a slab in our DFT code, with a search for lower electronic states, 4 runs (88 to 91 atoms): 24 to 824 s each on 16 vCPUs (AMD EPYC, Intel Xeon).", "rev-vdW-DF2 force constants of an adsorbate by finite differences in our DFT code (91 atoms): 657 s on 16 vCPUs (Intel Xeon).", "rev-vdW-DF2 relaxation with a molecule's height held in our DFT code, with the learned potential PET-MAD choosing the steps, 2 runs (91 atoms): 294 to 480 s each on 16 vCPUs (AMD EPYC, Intel Xeon)."]}